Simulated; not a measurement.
{"series": "A free film of monoclinic (P2₁/c) Hf0.5Zr0.5O2 with (100) faces, 6 layers of cations thick, at its crystal's own lattice, with n × (HF taken up) on each face of the cell", "what_changes": "the number n", "about": "These values are gathered from the members' own records, and the series may have further members that aren't given here. A pair of members is compared in the methods that have both. The methods disagree on it if two put it in opposite orders, each by more than any stated margin, and it's otherwise too close to tell if one is within that margin. Signs are counted likewise. A percentage is null where the mean size is within the margin. Agreement between methods doesn't show that they're right.", "quantities": [{"quantity": "the mean surface energy of its two faces, against free HF at 0 K, in J/m²", "methods_and_checks": ["Single points, in VASP unless another code is named, on r²SCAN+rVV10 structures that the learned potential PET-MAD searched, at 0 K with static nuclei. One-shot HSE06 is HSE06's energy and levels on r²SCAN+rVV10's orbitals, without self-consistency. It hasn't been checked against measurements. A search with twice the effort, from another seed, found a lower form, by over 0.02 J/m², in 3 of 34 films with an ending or moved ions that keep their phase. The largest gain was 0.09 J/m², or 8% of their mean surface energy. The records give the forms so found, but a film with no such start may have missed as much."], "members": [{"member": "n = 1", "r²SCAN+rVV10": 0.632, "r²SCAN": 0.464, "PBEsol": 0.423, "LDA": 0.449, "one-shot HSE06": 0.436, "HSE06": 0.43}, {"member": "n = 2", "note": "It lies on another cut of the crystal than the one that breaks the fewest bonds, on which it ended higher or left its phase. Like films may lie on either cut, and a difference between them can be mainly due to that. The bare film that its change counts from lies on another cut of the crystal, so that change includes rearranging the film from one cut to the other.", "r²SCAN+rVV10": -0.942, "r²SCAN": -1.042, "PBEsol": -0.886, "LDA": -1.096, "one-shot HSE06": -0.933, "HSE06": -0.937}], "agreement": {"margin": 0.02, "all methods": {"on_each_member's_sign": {"agree": 2, "disagree": 0}, "on_each_pair's_order": {"agree": 1, "disagree": 0}}, "r²SCAN against r²SCAN+rVV10": {"on_each_member's_sign": {"agree": 2, "disagree": 0}, "on_each_pair's_order": {"agree": 1, "disagree": 0}, "mean_difference": -0.134, "mean_absolute_difference_as_percent_of_the_mean_size": 17.0, "mean_absolute_difference_in_changes_between_members_as_percent_of_their_mean_size": 4.3}, "PBEsol against r²SCAN+rVV10": {"on_each_member's_sign": {"agree": 2, "disagree": 0}, "on_each_pair's_order": {"agree": 1, "disagree": 0}, "mean_difference": -0.0765, "mean_absolute_difference_as_percent_of_the_mean_size": 16.8, "mean_absolute_difference_in_changes_between_members_as_percent_of_their_mean_size": 16.8}, "LDA against r²SCAN+rVV10": {"on_each_member's_sign": {"agree": 2, "disagree": 0}, "on_each_pair's_order": {"agree": 1, "disagree": 0}, "mean_difference": -0.169, "mean_absolute_difference_as_percent_of_the_mean_size": 21.4, "mean_absolute_difference_in_changes_between_members_as_percent_of_their_mean_size": 1.8}, "one-shot HSE06 against r²SCAN+rVV10": {"on_each_member's_sign": {"agree": 2, "disagree": 0}, "on_each_pair's_order": {"agree": 1, "disagree": 0}, "mean_difference": -0.0935, "mean_absolute_difference_as_percent_of_the_mean_size": 13.0, "mean_absolute_difference_in_changes_between_members_as_percent_of_their_mean_size": 13.0}, "HSE06 against r²SCAN+rVV10": {"on_each_member's_sign": {"agree": 2, "disagree": 0}, "on_each_pair's_order": {"agree": 1, "disagree": 0}, "mean_difference": -0.0985, "mean_absolute_difference_as_percent_of_the_mean_size": 13.2, "mean_absolute_difference_in_changes_between_members_as_percent_of_their_mean_size": 13.2}}}, {"quantity": "the film's energy over the compound's usual crystal, against free HF at 0 K, in meV per cation", "methods_and_checks": ["Single points, in VASP unless another code is named, on r²SCAN+rVV10 structures that the learned potential PET-MAD searched, at 0 K with static nuclei. One-shot HSE06 is HSE06's energy and levels on r²SCAN+rVV10's orbitals, without self-consistency. It hasn't been checked against measurements. A search with twice the effort, from another seed, found a lower form, by over 0.02 J/m², in 3 of 34 films with an ending or moved ions that keep their phase. The largest gain was 0.09 J/m², or 8% of their mean surface energy. The records give the forms so found, but a film with no such start may have missed as much."], "members": [{"member": "n = 1", "r²SCAN+rVV10": 180.5, "r²SCAN": 132.4, "PBEsol": 120.8, "LDA": 128.2, "one-shot HSE06": 124.4, "HSE06": 122.7}, {"member": "n = 2", "note": "It lies on another cut of the crystal than the one that breaks the fewest bonds, on which it ended higher or left its phase. Like films may lie on either cut, and a difference between them can be mainly due to that. The bare film that its change counts from lies on another cut of the crystal, so that change includes rearranging the film from one cut to the other.", "r²SCAN+rVV10": -268.9, "r²SCAN": -297.5, "PBEsol": -253.1, "LDA": -312.8, "one-shot HSE06": -266.4, "HSE06": -267.6}], "agreement": {"margin": 3.0, "all methods": {"on_each_member's_sign": {"agree": 2, "disagree": 0}, "on_each_pair's_order": {"agree": 1, "disagree": 0}}, "r²SCAN against r²SCAN+rVV10": {"on_each_member's_sign": {"agree": 2, "disagree": 0}, "on_each_pair's_order": {"agree": 1, "disagree": 0}, "mean_difference": -38.4, "mean_absolute_difference_as_percent_of_the_mean_size": 17.1, "mean_absolute_difference_in_changes_between_members_as_percent_of_their_mean_size": 4.3}, "PBEsol against r²SCAN+rVV10": {"on_each_member's_sign": {"agree": 2, "disagree": 0}, "on_each_pair's_order": {"agree": 1, "disagree": 0}, "mean_difference": -22.0, "mean_absolute_difference_as_percent_of_the_mean_size": 16.8, "mean_absolute_difference_in_changes_between_members_as_percent_of_their_mean_size": 16.8}, "LDA against r²SCAN+rVV10": {"on_each_member's_sign": {"agree": 2, "disagree": 0}, "on_each_pair's_order": {"agree": 1, "disagree": 0}, "mean_difference": -48.1, "mean_absolute_difference_as_percent_of_the_mean_size": 21.4, "mean_absolute_difference_in_changes_between_members_as_percent_of_their_mean_size": 1.9}, "one-shot HSE06 against r²SCAN+rVV10": {"on_each_member's_sign": {"agree": 2, "disagree": 0}, "on_each_pair's_order": {"agree": 1, "disagree": 0}, "mean_difference": -26.8, "mean_absolute_difference_as_percent_of_the_mean_size": 13.0, "mean_absolute_difference_in_changes_between_members_as_percent_of_their_mean_size": 13.0}, "HSE06 against r²SCAN+rVV10": {"on_each_member's_sign": {"agree": 2, "disagree": 0}, "on_each_pair's_order": {"agree": 1, "disagree": 0}, "mean_difference": -28.3, "mean_absolute_difference_as_percent_of_the_mean_size": 13.2, "mean_absolute_difference_in_changes_between_members_as_percent_of_their_mean_size": 13.2}}}, {"quantity": "the film's gap, in eV", "methods_and_checks": ["Single points, in VASP unless another code is named, on r²SCAN+rVV10 structures that the learned potential PET-MAD searched, at 0 K with static nuclei. One-shot HSE06 is HSE06's energy and levels on r²SCAN+rVV10's orbitals, without self-consistency. The crystals' ionisation energies in HSE06, one-shot or self-consistent, against 9 from photoemission on oxides and GaN: 7% off on average (our mark is 10%), and 3 are too large in size; the changes between them are 71% off (mark 50%), and 24 of 27 go the right way. This missed our marks. A search with twice the effort, from another seed, found a lower form, by over 0.02 J/m², in 3 of 34 films with an ending or moved ions that keep their phase. The largest gain was 0.09 J/m², or 8% of their mean surface energy. The records give the forms so found, but a film with no such start may have missed as much. With hydrogen on the faces, the levels depend on which of several nearly tied arrangements is lowest. In 33 of our first 94 watered films with several forms, those within 0.1 eV of each other differed by over 0.5 eV in the vacuum's step, and by up to 1.9 eV, or 30% of an ionisation energy. One-shot gaps are wider than self-consistent ones by 10% in TiO2, 32% in CeO2, and within 5% of them in our other compounds that had both."], "members": [{"member": "n = 1", "r²SCAN+rVV10": 4.4, "one-shot HSE06": 5.6, "HSE06": 5.5}, {"member": "n = 2", "note": "It lies on another cut of the crystal than the one that breaks the fewest bonds, on which it ended higher or left its phase. Like films may lie on either cut, and a difference between them can be mainly due to that. The bare film that its change counts from lies on another cut of the crystal, so that change includes rearranging the film from one cut to the other.", "r²SCAN+rVV10": 4.32, "one-shot HSE06": 5.52, "HSE06": 5.42}], "agreement": {"margin": 0.05, "all methods": {"on_each_member's_sign": {"agree": 2, "disagree": 0}, "on_each_pair's_order": {"agree": 1, "disagree": 0}}, "one-shot HSE06 against r²SCAN+rVV10": {"on_each_member's_sign": {"agree": 2, "disagree": 0}, "on_each_pair's_order": {"agree": 1, "disagree": 0}, "mean_difference": 1.2, "mean_absolute_difference_as_percent_of_the_mean_size": 27.5, "mean_absolute_difference_in_changes_between_members_as_percent_of_their_mean_size": 0.0}, "HSE06 against r²SCAN+rVV10": {"on_each_member's_sign": {"agree": 2, "disagree": 0}, "on_each_pair's_order": {"agree": 1, "disagree": 0}, "mean_difference": 1.1, "mean_absolute_difference_as_percent_of_the_mean_size": 25.2, "mean_absolute_difference_in_changes_between_members_as_percent_of_their_mean_size": 0.0}}}, {"quantity": "the crystal's ionisation energy through the film's faces, as their mean, in eV", "methods_and_checks": ["Single points, in VASP unless another code is named, on r²SCAN+rVV10 structures that the learned potential PET-MAD searched, at 0 K with static nuclei. One-shot HSE06 is HSE06's energy and levels on r²SCAN+rVV10's orbitals, without self-consistency. The crystals' ionisation energies in HSE06, one-shot or self-consistent, against 9 from photoemission on oxides and GaN: 7% off on average (our mark is 10%), and 3 are too large in size; the changes between them are 71% off (mark 50%), and 24 of 27 go the right way. This missed our marks. A search with twice the effort, from another seed, found a lower form, by over 0.02 J/m², in 3 of 34 films with an ending or moved ions that keep their phase. The largest gain was 0.09 J/m², or 8% of their mean surface energy. The records give the forms so found, but a film with no such start may have missed as much. With hydrogen on the faces, the levels depend on which of several nearly tied arrangements is lowest. In 33 of our first 94 watered films with several forms, those within 0.1 eV of each other differed by over 0.5 eV in the vacuum's step, and by up to 1.9 eV, or 30% of an ionisation energy. One-shot gaps are wider than self-consistent ones by 10% in TiO2, 32% in CeO2, and within 5% of them in our other compounds that had both."], "members": [{"member": "n = 1", "r²SCAN+rVV10": 8.28, "one-shot HSE06": 9.02, "HSE06": 9.08}, {"member": "n = 2", "note": "It lies on another cut of the crystal than the one that breaks the fewest bonds, on which it ended higher or left its phase. Like films may lie on either cut, and a difference between them can be mainly due to that. The bare film that its change counts from lies on another cut of the crystal, so that change includes rearranging the film from one cut to the other.", "r²SCAN+rVV10": 6.52, "one-shot HSE06": 7.26, "HSE06": 7.25}], "agreement": {"margin": 0.05, "all methods": {"on_each_member's_sign": {"agree": 2, "disagree": 0}, "on_each_pair's_order": {"agree": 1, "disagree": 0}}, "one-shot HSE06 against r²SCAN+rVV10": {"on_each_member's_sign": {"agree": 2, "disagree": 0}, "on_each_pair's_order": {"agree": 1, "disagree": 0}, "mean_difference": 0.74, "mean_absolute_difference_as_percent_of_the_mean_size": 10.0, "mean_absolute_difference_in_changes_between_members_as_percent_of_their_mean_size": 0.0}, "HSE06 against r²SCAN+rVV10": {"on_each_member's_sign": {"agree": 2, "disagree": 0}, "on_each_pair's_order": {"agree": 1, "disagree": 0}, "mean_difference": 0.765, "mean_absolute_difference_as_percent_of_the_mean_size": 10.3, "mean_absolute_difference_in_changes_between_members_as_percent_of_their_mean_size": 4.0}}}, {"quantity": "the energy of the change from the bare film, against free HF at 0 K, in eV for each (HF taken up)", "methods_and_checks": ["Single points, in VASP unless another code is named, on r²SCAN+rVV10 structures that the learned potential PET-MAD searched, at 0 K with static nuclei. One-shot HSE06 is HSE06's energy and levels on r²SCAN+rVV10's orbitals, without self-consistency. It hasn't been checked against measurements. A search with twice the effort, from another seed, found a lower form, by over 0.02 J/m², in 3 of 34 films with an ending or moved ions that keep their phase. The largest gain was 0.09 J/m², or 8% of their mean surface energy. The records give the forms so found, but a film with no such start may have missed as much."], "members": [{"member": "n = 1", "r²SCAN+rVV10": -2.452, "r²SCAN": -2.349, "PBEsol": -2.181, "LDA": -2.515, "one-shot HSE06": -2.195, "HSE06": -2.2}, {"member": "n = 2", "note": "It lies on another cut of the crystal than the one that breaks the fewest bonds, on which it ended higher or left its phase. Like films may lie on either cut, and a difference between them can be mainly due to that. The bare film that its change counts from lies on another cut of the crystal, so that change includes rearranging the film from one cut to the other.", "r²SCAN+rVV10": -2.574, "r²SCAN": -2.465, "PBEsol": -2.212, "LDA": -2.58, "one-shot HSE06": -2.27, "HSE06": -2.271}], "agreement": {"margin": 0.03, "all methods": {"on_each_member's_sign": {"agree": 2, "disagree": 0}, "on_each_pair's_order": {"agree": 1, "disagree": 0}}, "r²SCAN against r²SCAN+rVV10": {"on_each_member's_sign": {"agree": 2, "disagree": 0}, "on_each_pair's_order": {"agree": 1, "disagree": 0}, "mean_difference": 0.106, "mean_absolute_difference_as_percent_of_the_mean_size": 4.2, "mean_absolute_difference_in_changes_between_members_as_percent_of_their_mean_size": 4.9}, "PBEsol against r²SCAN+rVV10": {"on_each_member's_sign": {"agree": 2, "disagree": 0}, "on_each_pair's_order": {"agree": 1, "disagree": 0}, "mean_difference": 0.316, "mean_absolute_difference_as_percent_of_the_mean_size": 12.6, "mean_absolute_difference_in_changes_between_members_as_percent_of_their_mean_size": 74.6}, "LDA against r²SCAN+rVV10": {"on_each_member's_sign": {"agree": 2, "disagree": 0}, "on_each_pair's_order": {"agree": 1, "disagree": 0}, "mean_difference": -0.0345, "mean_absolute_difference_as_percent_of_the_mean_size": 1.4, "mean_absolute_difference_in_changes_between_members_as_percent_of_their_mean_size": 46.7}, "one-shot HSE06 against r²SCAN+rVV10": {"on_each_member's_sign": {"agree": 2, "disagree": 0}, "on_each_pair's_order": {"agree": 1, "disagree": 0}, "mean_difference": 0.28, "mean_absolute_difference_as_percent_of_the_mean_size": 11.2, "mean_absolute_difference_in_changes_between_members_as_percent_of_their_mean_size": 38.5}, "HSE06 against r²SCAN+rVV10": {"on_each_member's_sign": {"agree": 2, "disagree": 0}, "on_each_pair's_order": {"agree": 1, "disagree": 0}, "mean_difference": 0.277, "mean_absolute_difference_as_percent_of_the_mean_size": 11.0, "mean_absolute_difference_in_changes_between_members_as_percent_of_their_mean_size": 41.8}}}, {"quantity": "the mean surface stress, in N/m", "methods_and_checks": ["Single points, in VASP unless another code is named, on r²SCAN+rVV10 structures that the learned potential PET-MAD searched, at 0 K with static nuclei. One-shot HSE06 is HSE06's energy and levels on r²SCAN+rVV10's orbitals, without self-consistency. It hasn't been checked against measurements. A search with twice the effort, from another seed, found a lower form, by over 0.02 J/m², in 3 of 34 films with an ending or moved ions that keep their phase. The largest gain was 0.09 J/m², or 8% of their mean surface energy. The records give the forms so found, but a film with no such start may have missed as much."], "members": [{"member": "n = 1", "r²SCAN+rVV10": 0.08}, {"member": "n = 2", "note": "It lies on another cut of the crystal than the one that breaks the fewest bonds, on which it ended higher or left its phase. Like films may lie on either cut, and a difference between them can be mainly due to that. The bare film that its change counts from lies on another cut of the crystal, so that change includes rearranging the film from one cut to the other.", "r²SCAN+rVV10": -0.13}]}]}